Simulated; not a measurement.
{"formula": "Ge7Si9", "space_group": "P1", "property": "electric field gradients and quadrupole couplings", "method": {"name": "r²SCAN", "program": "dft", "known_error": "In our tests on 74 crystals, 83 quadrupole couplings of various elements lay typically 10% from the measured ones, and within 25% four times in five, though small ones can be far off."}, "notes": ["The gradients are for atoms at rest. Vzz is the tensor's principal value of largest size. A coupling is the size of eQVzz/h, for the isotope's tabulated quadrupole moment Q (Stone, IAEA, INDC(NDS)-0833, 2021). A site's number counts its element's sites in the structure's order."], "caution": "Some of these results are doubtful; see the notes after them.", "values": {"sites": {"Ge1": {"Vzz_1e21_V_per_m2": -1.84, "asymmetry": 0.24, "Vzz_axis": "towards a neighbouring Si", "isotope": "73Ge", "quadrupole_coupling_size_MHz": 8.7, "highest_NQR_line_MHz": 1.44}, "Ge2": {"Vzz_1e21_V_per_m2": 2.15, "asymmetry": 0.21, "Vzz_axis": "towards a neighbouring Ge", "isotope": "73Ge", "quadrupole_coupling_size_MHz": 10.2, "highest_NQR_line_MHz": 1.69}, "Ge3": {"Vzz_1e21_V_per_m2": 1.97, "asymmetry": 0.26, "Vzz_axis": "towards a neighbouring Ge", "isotope": "73Ge", "quadrupole_coupling_size_MHz": 9.34, "highest_NQR_line_MHz": 1.55}, "Ge4": {"Vzz_1e21_V_per_m2": 2.28, "asymmetry": 0.22, "Vzz_axis": "towards a neighbouring Ge", "isotope": "73Ge", "quadrupole_coupling_size_MHz": 10.8, "highest_NQR_line_MHz": 1.79}, "Ge5": {"Vzz_1e21_V_per_m2": 2.37, "asymmetry": 0.03, "Vzz_axis": "towards a neighbouring Ge", "isotope": "73Ge", "quadrupole_coupling_size_MHz": 11.2, "highest_NQR_line_MHz": 1.87}, "Ge6": {"Vzz_1e21_V_per_m2": 0.57, "asymmetry": 0.39, "Vzz_axis": "at 82° to its shortest bond (to Si)", "isotope": "73Ge", "quadrupole_coupling_size_MHz": 2.7, "highest_NQR_line_MHz": 0.445}, "Ge7": {"Vzz_1e21_V_per_m2": -2.56, "asymmetry": 0.23, "Vzz_axis": "towards a neighbouring Si", "isotope": "73Ge", "quadrupole_coupling_size_MHz": 12.1, "highest_NQR_line_MHz": 2.01}, "Ge8": {"Vzz_1e21_V_per_m2": 2.24, "asymmetry": 0.96, "Vzz_axis": "at 86° to its shortest bond (to Si)", "isotope": "73Ge", "quadrupole_coupling_size_MHz": 10.6, "highest_NQR_line_MHz": 1.63}, "Ge9": {"Vzz_1e21_V_per_m2": 2.32, "asymmetry": 0.93, "Vzz_axis": "at 85° to its shortest bond (to Si)", "isotope": "73Ge", "quadrupole_coupling_size_MHz": 11.0, "highest_NQR_line_MHz": 1.7}, "Ge10": {"Vzz_1e21_V_per_m2": -2.08, "asymmetry": 0.32, "Vzz_axis": "towards a neighbouring Si", "isotope": "73Ge", "quadrupole_coupling_size_MHz": 9.84, "highest_NQR_line_MHz": 1.63}, "Ge11": {"Vzz_1e21_V_per_m2": 1.79, "asymmetry": 0.68, "Vzz_axis": "towards a neighbouring Ge", "isotope": "73Ge", "quadrupole_coupling_size_MHz": 8.5, "highest_NQR_line_MHz": 1.36}, "Ge12": {"Vzz_1e21_V_per_m2": 2.29, "asymmetry": 0.92, "Vzz_axis": "at 85° to its shortest bond (to Si)", "isotope": "73Ge", "quadrupole_coupling_size_MHz": 10.8, "highest_NQR_line_MHz": 1.68}, "Ge13": {"Vzz_1e21_V_per_m2": -2.59, "asymmetry": 0.13, "Vzz_axis": "towards a neighbouring Si", "isotope": "73Ge", "quadrupole_coupling_size_MHz": 12.3, "highest_NQR_line_MHz": 2.04}, "Ge14": {"Vzz_1e21_V_per_m2": 1.72, "asymmetry": 0.25, "Vzz_axis": "towards a neighbouring Ge", "isotope": "73Ge", "quadrupole_coupling_size_MHz": 8.16, "highest_NQR_line_MHz": 1.35}, "Si1": {"Vzz_1e21_V_per_m2": -0.8, "asymmetry": 0.87}, "Si2": {"Vzz_1e21_V_per_m2": -0.83, "asymmetry": 0.92}, "Si3": {"Vzz_1e21_V_per_m2": 0.78, "asymmetry": 0.98}, "Si4": {"Vzz_1e21_V_per_m2": -0.88, "asymmetry": 1.0}, "Si5": {"Vzz_1e21_V_per_m2": 0.91, "asymmetry": 0.99}, "Si6": {"Vzz_1e21_V_per_m2": 0.82, "asymmetry": 0.4}, "Si7": {"Vzz_1e21_V_per_m2": 0.87, "asymmetry": 0.21}, "Si8": {"Vzz_1e21_V_per_m2": -0.71, "asymmetry": 0.74}, "Si9": {"Vzz_1e21_V_per_m2": 0.79, "asymmetry": 0.39}, "Si10": {"Vzz_1e21_V_per_m2": 0.9, "asymmetry": 0.17}, "Si11": {"Vzz_1e21_V_per_m2": 0.192, "asymmetry": 0.48}, "Si12": {"Vzz_1e21_V_per_m2": 0.88, "asymmetry": 0.99}, "Si13": {"Vzz_1e21_V_per_m2": -0.62, "asymmetry": 0.78}, "Si14": {"Vzz_1e21_V_per_m2": -0.69, "asymmetry": 0.81}, "Si15": {"Vzz_1e21_V_per_m2": 0.83, "asymmetry": 0.97}, "Si16": {"Vzz_1e21_V_per_m2": -0.78, "asymmetry": 0.12}, "Si17": {"Vzz_1e21_V_per_m2": 0.27, "asymmetry": 0.54}, "Si18": {"Vzz_1e21_V_per_m2": -0.21, "asymmetry": 0.74}}}, "structure": {"cell": {"a": 5.534, "b": 7.826, "c": 15.661, "alpha": 90, "beta": 90.01, "gamma": 90.01}, "sites": [["Ge", "1a", 0, 0, 0], ["Ge", "1a", -0.0006, 0.0019, 0.4973], ["Ge", "1a", 0.237, 0.494, 0.8713], ["Ge", "1a", 0.2389, 0.4929, 0.3722], ["Ge", "1a", 0.2396, 0.4938, 0.1248], ["Ge", "1a", 0.2414, 0.496, 0.622], ["Ge", "1a", 0.2481, 0.001, 0.8713], ["Ge", "1a", 0.4939, 0.7503, 0.1257], ["Ge", "1a", 0.4915, 0.7506, 0.3711], ["Ge", "1a", 0.4982, 0.7458, 0.87], ["Ge", "1a", 0.7371, 0.2505, 0.9983], ["Ge", "1a", 0.7436, 0.7462, 0.4991], ["Ge", "1a", 0.7485, 0.7449, 0.9983], ["Ge", "1a", 0.9903, 0.9987, 0.7445], ["Si", "1a", 0.2441, 0.0021, 0.3708], ["Si", "1a", 0.2446, 0.0013, 0.1263], ["Si", "1a", 0.2518, 0.9991, 0.622], ["Si", "1a", 0.491, 0.7489, 0.6234], ["Si", "1a", 0.4927, 0.2452, 0.1258], ["Si", "1a", 0.4964, 0.2449, 0.3727], ["Si", "1a", 0.4963, 0.2463, 0.622], ["Si", "1a", 0.497, 0.2494, 0.8699], ["Si", "1a", 0.7398, 0.2489, 0.4976], ["Si", "1a", 0.74, 0.2506, 0.7458], ["Si", "1a", 0.7417, 0.2463, 0.2486], ["Si", "1a", 0.7439, 0.7447, 0.7443], ["Si", "1a", 0.7515, 0.749, 0.2488], ["Si", "1a", 0.984, 0.4956, 0.2483], ["Si", "1a", 0.986, 0.4966, 0.7459], ["Si", "1a", 0.9885, 0.4937, 0.4974], ["Si", "1a", 0.994, 0, 0.2485], ["Si", "1a", 0.9952, 0.4954, 0.9986]], "relaxed_in": "r²SCAN", "starting_structure": "a calculated one from the Open Quantum Materials Database"}, "ground_state": {"method": "r²SCAN", "program": "dft", "energy_above_hull_meV_per_atom": 8, "magnetic_order": "none"}, "notes_on_the_results": {"notes": ["By Löwdin's projections, Ge13's p orbital along the axis of Vzz holds 0.92 electrons, and the two across it 0.90 each on average; Ge5's p orbital along the axis of Vzz holds 0.92 electrons, and the two across it 0.94 each on average; Ge7's p orbital along the axis of Vzz holds 0.92 electrons, and the two across it 0.90 each on average. These counts move charge from anions to cations, so they compare only between sites with like neighbours, and to about 0.03 electron. In our tests an imbalance of under 0.2 electron followed the gradient poorly.", "Where the asymmetry is near 1, Vzz's sign and axis say little.", "The remaining notes are on the crystal's structure and ground state.", "At its size, the gap in r²SCAN is typically 20 to 40% too narrow, by our tests, and can be under half the real one."]}, "run_times": {"this_property": ["r²SCAN single point with electric field gradients (32 atoms, 60 k-points): 27 s on 16 vCPUs (AMD EPYC).", "r²SCAN single point (32 atoms, 60 k-points): 49 s on 16 vCPUs (AMD EPYC).", "Together these used 20 vCPU-minutes."]}}